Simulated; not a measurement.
{"formula": "Fe3Pd2Pt2", "space_group": "C2/m", "property": "orbital make-up of the electronic states", "method": {"name": "r²SCAN, with Löwdin's projections of the states", "program": "our DFT code", "known_error": "In our tests on 61 crystals, our DFT code and VASP agreed within 0.05 eV on a centre and 1 point on a share nine times in ten, but another choice of orbitals often changes a share by 10 to 60% of itself, and typically moves a centre by 0.1 eV, or by 0.3 for an early metal's d and 0.7 for a metal's p."}, "notes": ["Our DFT code projects the states on free atoms' orbitals, made orthogonal by Löwdin's method, and our own script averages over energy, so counts and shares are approximate.", "A shell's centre is the mean energy of the middle 80% of its filled states, over all its element's atoms, and its marks are the means around their 10% and 90% points. Its count includes its share of the bonds, so a formally empty shell has one too.", "Energies are from the Fermi level, and states are counted down to −12 eV. A shell may have gaps between its marks, so its centre is a mean and needn't be a level. Weight in a distant band can pull a mark far out, and the centre too.", "Densities of states are of both spins, and are converged to about 5%, except beside narrow peaks and in dips. Those at the Fermi level are averaged over about 0.1 eV, so beside a steep edge they take in its tail.", "The rest of the states lies in shells that aren't named, such as most elements' outer s, or in no orbital, as between the atoms. Most metals' empty p shells aren't projected on, so their neighbours' counts and shares take in part of that weight.", "These states are calculated without spin–orbit coupling, which would split Pt 5d.", "The remaining notes are on the crystal's structure and ground state.", "r²SCAN puts the magnetic metals Cr, Fe and Co too low in energy beside many of their compounds, so one that has been made can seem unstable, most of all where that element is among its competing phases.", "r²SCAN can give a metal moments that are too large, or that the real one lacks, and can choose the wrong order."], "values": {"filled_shells": {"Fe 3d": {"electrons_per_atom": 6.5, "centre_eV": -3.31, "lower_mark_eV": -5.4, "upper_mark_eV": -0.8}, "Pd 4d": {"electrons_per_atom": 9.3, "centre_eV": -3.08, "lower_mark_eV": -5.4, "upper_mark_eV": -1.1}, "Pt 5d": {"electrons_per_atom": 9.1, "centre_eV": -3.58, "lower_mark_eV": -5.6, "upper_mark_eV": -1.3}}, "states_at_the_fermi_level_per_eV_per_atom": 0.61, "mean_states_per_eV_per_atom_in_ranges_from_the_fermi_level": {"−1.5 to 0 eV": 1.0, "−0.3 to 0 eV": 0.69, "0 to 0.3 eV": 0.52, "0 to 1.5 eV": 0.78}, "shares_at_the_fermi_level_percent": {"Fe 3d": 50, "Pd 4d": 15, "Pt 5d": 14, "the rest": 21}, "states_at_the_fermi_level_per_eV_per_atom_of_its_element": {"Fe 3d": 0.71, "Pd 4d": 0.32, "Pt 5d": 0.3}}, "structure": {"cell": {"a": 8.621, "b": 3.729, "c": 6.201, "beta": 98.83}, "sites": [["Fe", "2a", 0, 0, 0], ["Fe", "4i", 0.291, 0, 0.8499], ["Pd", "4i", 0.1407, 0, 0.4232], ["Pt", "4i", 0.4205, 0, 0.2582]], "relaxed_in": "r²SCAN", "starting_structure": "a calculated one from the Alexandria database"}, "ground_state": {"method": "r²SCAN", "program": "our DFT code", "energy_above_hull_meV_per_atom": 51, "magnetic_order": "ferromagnetic"}, "notes_on_the_results": {"notes": ["Within 1.5 eV of the Fermi level the density of states, per eV and atom and averaged over about 0.1 eV, is highest (1.55) at the lower end of that range. Within 1.5 eV of the Fermi level it is lowest (0.51) at +0.15 eV."]}, "run_times": {"this_property": ["Our DFT code, r²SCAN single point with density of states (7 atoms, 600 k-points, 3,971-point k-mesh for the density of states, spin-polarised): 78 s on 16 vCPUs (AMD EPYC)."]}}